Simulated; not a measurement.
{"formula": "SrPdAl", "space_group": "P4/nmm", "property": "orbital make-up of the electronic states", "method": {"name": "r²SCAN, with Löwdin's projections of the states", "program": "our DFT code", "known_error": "In our tests on 61 crystals, our DFT code and VASP agreed within 0.05 eV on a centre and 1 point on a share nine times in ten, but another choice of orbitals often changes a share by 10 to 60% of itself, and typically moves a centre by 0.1 eV, or by 0.3 for an early metal's d and 0.7 for a metal's p."}, "notes": ["Our DFT code projects the states on free atoms' orbitals, made orthogonal by Löwdin's method, and our own script averages over energy, so counts and shares are approximate.", "A shell's centre is the mean energy of the middle 80% of its filled states, over all its element's atoms, and its marks are the means around their 10% and 90% points. Its count includes its share of the bonds, so a formally empty shell has one too.", "Energies are from the Fermi level, and states are counted down to −12 eV, or −17 for Al 3p. A shell may have gaps between its marks, so its centre is a mean and needn't be a level. Weight in a distant band can pull a mark far out, and the centre too.", "Densities of states are of both spins, and are converged to about 5%, except beside narrow peaks and in dips. Those at the Fermi level are averaged over about 0.1 eV, so beside a steep edge they take in its tail.", "The rest of the states lies in shells that aren't named, such as most elements' outer s, or in no orbital, as between the atoms. Most metals' empty p shells aren't projected on, so their neighbours' counts and shares take in part of that weight.", "The empty d shell of Sr is projected on for the shares, and not for the counts.", "The d shell of Sr is wide enough to take in part of the neighbours' states, so its weight at the Fermi level can be too high."], "caution": "The crystal's structure or ground state is in some doubt; see the notes after the results.", "structure": {"origin_choice": 2, "cell": {"a": 4.349, "c": 7.734}, "sites": [["Sr", "2c", 0.25, 0.25, 0.3343], ["Pd", "2c", 0.25, 0.25, 0.8263], ["Al", "2a", 0.75, 0.25, 0]], "relaxed_in": "r²SCAN", "starting_structure": "a calculated one from the Alexandria database"}, "values": {"filled_shells": {"Pd 4d": {"electrons_per_atom": 9.5, "centre_eV": -3.48, "lower_mark_eV": -4.5, "upper_mark_eV": -2.6}, "Al 3p": {"electrons_per_atom": 2.3, "centre_eV": -2.96, "lower_mark_eV": -6.2, "upper_mark_eV": -0.3}}, "states_at_the_fermi_level_per_eV_per_atom": 0.61, "mean_states_per_eV_per_atom_in_ranges_from_the_fermi_level": {"−1.5 to 0 eV": 0.44, "−0.3 to 0 eV": 0.55, "0 to 0.3 eV": 0.64, "0 to 1.5 eV": 0.6}, "shares_at_the_fermi_level_percent": {"Sr 4d": 35, "Al 3p": 34, "Pd 4d": 11, "the rest": 20}, "states_at_the_fermi_level_per_eV_per_atom_of_its_element": {"Sr 4d": 0.64, "Pd 4d": 0.2, "Al 3p": 0.62}}, "ground_state": {"method": "r²SCAN", "program": "our DFT code", "energy_above_hull_meV_per_atom": 28, "magnetic_order": "none"}, "notes_on_the_results": {"notes": ["Within 1.5 eV of the Fermi level the density of states, per eV and atom and averaged over about 0.1 eV, is highest (0.99) at +1.40 eV. Within 1.5 eV of the Fermi level it is lowest (0.26) at −1.35 eV.", "The remaining notes are on the crystal's structure and ground state.", "Another structure of this formula, one built by analogy with a form of CaPdAl, in space group Pbcm, lies 15 meV per atom below the crystal."]}, "run_times": {"this_property": ["Our DFT code, r²SCAN single point with density of states, 2 runs (6 atoms, 320 k-points, 2,025-point k-mesh for the density of states): 22 to 26 s each on 4 vCPUs (AMD EPYC).", "Of these, the runs added for the analysis of the shells (methods run: r²SCAN) used 88 vCPU-seconds.", "Of these, the runs added for the analysis of the Fermi level (methods run: r²SCAN) used 1.7 vCPU-minutes.", "A calculation may also rest on runs that weren't added for it."]}}